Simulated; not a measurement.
{"material": "amorphous Ge₃₇Sb₁₄Te₄₉", "nominal_atomic_percent": {"Ge": 37.0, "Sb": 14.0, "Te": 49.0}, "how_its_cells_were_made": "A learned potential (a NEP) cooled 6 melts of about 100 atoms (starting temperature 1200 K) at 0.7 to 2.1 K/ps, under 0.3 GPa, and another, PET-MAD, annealed them. VASP, in r²SCAN+rVV10 without spin, then relaxed each glass's atoms and volume at 0 K. The melts were cooled under a load, which was chosen to bring six trial glasses near their measured densities. So fast a quench leaves more disorder than a real glass has, and the composition may really crystallise or unmix.", "cell": "Number 1 of 6. One cell's values scatter about the glass's.", "atoms_in_the_cell": {"Ge": 37, "Sb": 14, "Te": 49}, "structure": {"method": "A learned potential's quench, last relaxed in r²SCAN+rVV10 by our DFT code.", "cubic_cell_side_angstrom": 14.606, "positions_angstrom": {"Ge": [[6.68, 13.02, 0.36], [5.03, 9.94, 14.44], [5.68, 5.65, 9.87], [2.3, 8.05, 9.15], [12.16, 5.49, 6.35], [11.23, 2.4, 11.15], [8.48, 5.24, 1.01], [3.1, 6.99, 2.26], [5.78, 2.56, 14.28], [3.03, 7.03, 13.12], [13.79, 6.14, 2.78], [6.81, 6.62, 14.46], [10.65, 1.76, 7.22], [0.89, 6.05, 14.12], [14.06, 9.46, 6.08], [12.93, 6.19, 10.19], [12.24, 9.54, 10.47], [6.64, 8.67, 1.26], [4.04, 12.6, 8.68], [7.25, 9.75, 4.72], [7.81, 12.97, 7.97], [4.87, 8.62, 12.35], [1.32, 12.88, 5.5], [0.46, 2.12, 10.01], [6.18, 9.08, 8.45], [1.38, 5.59, 5.98], [3.42, 9.66, 5.29], [10.04, 9.5, 7.48], [8.95, 2.05, 2.58], [7.63, 4.18, 5.83], [2.2, 13.51, 10.16], [11.35, 12.82, 6.88], [10.13, 2.05, 0.28], [13.26, 13.0, 10.71], [4.53, 1.45, 9.4], [0.16, 2.41, 0.12], [11.08, 14.51, 13.95]], "Sb": [[0.53, 10.86, 2.26], [0.17, 13.27, 0.64], [4.7, 0.72, 3.11], [1.75, 1.79, 6.14], [9.53, 13.08, 12.2], [8.3, 2.36, 9.07], [12.27, 0.8, 3.02], [11.99, 4.67, 12.6], [11.97, 12.98, 1.41], [6.51, 13.03, 3.0], [9.37, 6.92, 3.66], [4.95, 4.52, 7.02], [9.05, 9.43, 2.25], [12.63, 0.37, 5.87]], "Te": [[7.05, 7.25, 11.83], [6.05, 3.17, 10.95], [10.3, 7.25, 0.74], [13.1, 0.76, 12.43], [1.07, 7.71, 4.12], [14.36, 8.3, 11.32], [14.01, 6.92, 7.8], [3.65, 1.0, 0.48], [10.02, 3.52, 4.54], [0.49, 0.64, 2.69], [12.82, 11.04, 8.27], [3.03, 5.81, 10.65], [10.6, 7.63, 9.96], [6.81, 1.75, 6.72], [5.61, 10.95, 6.48], [7.55, 0.51, 13.78], [13.38, 11.57, 4.34], [10.25, 14.08, 8.94], [4.52, 5.4, 14.59], [1.34, 4.47, 1.61], [0.89, 11.86, 11.69], [6.09, 13.75, 10.08], [3.9, 7.24, 7.0], [2.64, 9.1, 0.53], [12.48, 3.07, 8.84], [8.91, 3.86, 13.37], [0.21, 4.2, 12.37], [6.46, 2.97, 2.5], [2.8, 1.06, 11.54], [2.23, 3.52, 8.33], [3.73, 14.27, 6.47], [8.97, 14.26, 3.62], [13.96, 3.92, 4.94], [8.36, 10.68, 9.4], [12.3, 3.58, 0.76], [0.28, 14.46, 8.55], [3.38, 3.8, 4.72], [8.4, 11.28, 14.08], [1.69, 10.69, 7.2], [4.29, 12.41, 14.16], [5.46, 7.84, 3.44], [8.13, 7.8, 6.31], [2.9, 11.91, 3.47], [13.8, 7.74, 0.39], [8.61, 5.02, 8.25], [11.89, 7.66, 4.61], [11.79, 11.22, 12.48], [9.66, 11.42, 5.46], [4.14, 9.99, 10.26]]}}, "density": {"method": "The volume that VASP's r²SCAN+rVV10 gave after the learned potential's quench.", "known_error": "It was about 4% under the measured density in 32 chalcogenide glasses and films.", "g_per_cm3": 5.67}, "thermal_conductivity": {"method": "Calculated by the harmonic theory of Allen and Feldman, in r²SCAN+rVV10 without spin, by our plane-wave PAW DFT code. That relaxed the cell's atoms again at its volume, to 0.003 eV/Å, and found its force constants by perturbation theory, at 300 eV and Γ. They were interpolated to 4×4×4 wavevectors. The long-ranged forces of the Born charges are left out in this cell, where the filled and empty levels at that k-point, which may be a defect's, lie within 0.5 eV, and the levels there are smeared by 0.05 eV. A mode's diffusivity sums its couplings to the others by the heat flux, and we gave that sum's delta function a Gaussian's standard deviation of 0.31 meV, which is four spacings of the lower half of the modes. The modes have Bose–Einstein statistics, and the structure is frozen at every temperature. Anharmonicity, the long free paths of sound waves, any electrons' heat and a film's interfaces are left out.", "known_error": "It usually reads low, and it failed its check on changes. For about 35 chalcogenide glasses and films at room temperature, it gave a median of about 0.75 of the measured value, and 0.6 to 1.15 for eight in ten. Most bulk selenides read about 0.7, as did Ge₂Sb₂Te₅, the best-measured film, while one laboratory's films and two Te-rich glasses mostly read high. It followed the changes among bulk Ge–Ga–Se glasses, but among like tellurides it did worse than assuming none. Other temperatures are unchecked, and many such glasses soften or crystallise below 600 K.", "at_300_k_w_per_m_k": 0.165, "along_x_y_and_z_at_300_k_w_per_m_k": [0.168, 0.169, 0.16], "by_temperature_w_per_m_k": {"100 K": 0.153, "150 K": 0.16, "200 K": 0.163, "250 K": 0.165, "300 K": 0.165, "400 K": 0.166, "500 K": 0.167, "600 K": 0.167}}, "notes_on_the_results": {"remarks": ["3 of the 6 melts showed Bragg peaks at first, and ended amorphous only when cooled again, faster."]}, "run_times": ["r²SCAN+rVV10 relaxation, perturbation theory and Allen–Feldman sums in our DFT code (100 atoms): 1,121 s on 16 vCPUs (AMD EPYC)."]}